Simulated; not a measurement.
{"formula": "CaRhZnGa2", "space_group": "I-4m2", "property": "relaxed structure and formation energy", "method": {"name": "r²SCAN", "program": "dft", "known_error": "On alloys and other crystals with few anions or none in our tests, it missed measured formation enthalpies by 0.05 eV per atom and volumes by 1.5% on average. Its competing phases and elements may have used any of our builds. Put on one zero, their energies agreed within 0.13 meV per atom in nine of ten, but about one magnetic run in fifty ended in another state."}, "notes": ["A learned potential took the relaxation's first steps, and DFT finished it. No distortion of lower symmetry was looked for, except any that an order of spins or orbitals brings, so the crystal may be unstable against one.", "The hull is built from a list of measured and predicted phases of these elements, in the same method. Most of those were relaxed by a learned potential and then loosely by DFT, which in a few left the potential's cell as it was.", "In our tests the cohesive energies of 22 transition metals missed by 0.4 eV per atom on average, and a compound carries its elements' errors in proportion.", "The states at the Fermi level are averaged over about 0.1 eV.", "The formation energy is relative to fcc Ca, fcc Rh, hcp Zn and α-Ga.", "Our list of phases has no other structure of this formula, so none was compared."], "values": {"formation_energy_eV_per_atom": -0.531, "energy_above_hull_meV_per_atom": 75, "cohesive_energy_eV_per_atom": 3.47, "band_gap_eV": 0.0, "states_at_fermi_level_per_eV_per_atom": 0.5, "unenhanced_sommerfeld_coefficient_mJ_per_K2_per_mol_of_atoms": 1.18, "density_g_per_cm3": 6.33, "volume_Å3_per_atom": 18.25, "magnetic_order": "none", "dimensions_of_bonding": 3, "is_polar": false, "nearest_neighbours_Å": {"Rh–Ga": 2.5, "Zn–Ga": 2.5, "Ca–Ga": 3.18}, "neighbours": {"Ca": "8 Ga at 3.18 Å, 4 Rh at 3.39 Å and 4 Zn at 3.39 Å", "Rh": "4 Ga at 2.50 Å, 4 Zn at 2.91 Å and 4 Ca at 3.39 Å [distorted cuboctahedron]", "Zn": "4 Ga at 2.50 Å, 4 Rh at 2.91 Å and 4 Ca at 3.39 Å [distorted cuboctahedron]", "Ga": "2 Rh at 2.50 Å, 2 Zn at 2.50 Å, 1 Ga at 2.55 Å and 4 Ca at 3.18 Å"}, "lowest_mixture_of_other_formulas": [{"formula": "CaRhGa2", "space_group": "Pnma", "share_of_atoms": 0.533, "formation_energy_eV_per_atom": -0.718, "structure_is_from": "OQMD"}, {"formula": "RhZn3", "space_group": "I4/mmm", "share_of_atoms": 0.267, "formation_energy_eV_per_atom": -0.386, "structure_is_from": "Alexandria"}, {"formula": "CaGa2", "space_group": "P6_3/mmc", "share_of_atoms": 0.2, "formation_energy_eV_per_atom": -0.601, "structure_is_from": "the Materials Project"}], "energy_above_that_mixture_meV_per_atom": 75}, "structure": {"cell": {"a": 4.122, "c": 10.741}, "sites": [["Ca", "2a", 0, 0, 0], ["Rh", "2c", 0, 0.5, 0.25], ["Zn", "2d", 0, 0.5, 0.75], ["Ga", "4e", 0, 0, 0.3812]], "relaxed_in": "r²SCAN", "before_relaxation": {"source": "a calculated one from the Open Quantum Materials Database", "space_group": "I-4m2", "cell": {"a": 4.2, "c": 10.603}, "sites": [["Ca", "2a", 0, 0, 0], ["Rh", "2c", 0, 0.5, 0.25], ["Zn", "2d", 0, 0.5, 0.75], ["Ga", "4e", 0, 0, 0.3803]]}}, "notes_on_the_results": {"notes": ["No lower state came from starting with parallel or opposed spins."]}, "run_times": {"relaxation_and_ground_state": ["The learned potential PET-MAD, first guess at the structure, which DFT may not use (5 atoms): 11 s on 4 vCPUs (AMD EPYC).", "r²SCAN single point, 10 runs: from 6 s (5 atoms, 392 k-points, light settings) to 23 s (10 atoms, 200 k-points, spin-polarised, light settings) on 4 vCPUs (AMD EPYC), summing to 1.8 min.", "r²SCAN single point (10 atoms, 288 k-points, spin-polarised, light settings): 9 s on 16 vCPUs (AMD EPYC).", "r²SCAN relaxation, 2 runs (5 atoms, 5 steps): 12 s (400 k-points) and 25 s (972 k-points) on 4 vCPUs (AMD EPYC).", "r²SCAN single point with band energies (5 atoms, 512 k-points, bands at 210 k-points): 22 s on 4 vCPUs (AMD EPYC).", "Together these used 14 vCPU-minutes."]}}